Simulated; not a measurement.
{"formula": "CrWN2", "space_group": "Amm2", "property": "effective masses", "method": {"name": "HSE06 without spin–orbit coupling or phonons, as the bare bands' conductivity masses, averaged over each edge's carriers at 300 K", "program": "dft"}, "notes": ["The masses are averaged over any magnetic domains, with the moments held in their order, which a real crystal may have lost at 300 K.", "Holes at 300 K, from the DFT code's levels in HSE06, without spin–orbit coupling, which isn't set up here for magnets. The sums are on a k-mesh of 243,712 points, which is filled where there are carriers. HSE06's levels were found at 192 distinct points, and give a gap of 0.06 eV.", "Spin–orbit coupling on its heavy atoms can change the masses markedly.", "HSE06 can open a false gap in a magnetic chalcogenide, pnictide or intermetallic compound of V, Cr, Fe, Co or Ni that is really a metal, or make a real gap far too wide: in one of our tests three times the measured one.", "The remaining notes are on the crystal's structure and ground state.", "r²SCAN can give a metal moments that are too large, or that the real one lacks, and can choose the wrong order."], "caution": "Some of these results are doubtful; see the notes after them.", "structure": {"cell": {"a": 5.594, "b": 2.855, "c": 5.096}, "sites": [["Cr", "2a", 0, 0, 0], ["W", "2b", 0.5, 0, 0.1444], ["N", "4c", 0.2707, 0, 0.4738]], "relaxed_in": "r²SCAN", "starting_structure": "a calculated one from the Materials Project"}, "values": {"electron_mass_mₑ": 0.077, "electron_mass_in_the_lightest_direction_mₑ": 0.027, "electron_mass_in_the_heaviest_direction_mₑ": 4.5, "electron_density_of_states_mass_mₑ": 0.37, "effective_density_of_conduction_states_at_300_K_per_cm3": 5.6e+18, "hole_mass_mₑ": 0.054, "hole_mass_in_the_lightest_direction_mₑ": 0.019, "hole_mass_in_the_heaviest_direction_mₑ": 0.72, "hole_density_of_states_mass_mₑ": 0.17, "effective_density_of_valence_states_at_300_K_per_cm3": 1.7e+18}, "ground_state": {"method": "r²SCAN", "program": "dft", "energy_above_hull_meV_per_atom": 46, "magnetic_order": "antiferromagnetic"}, "notes_on_the_results": {"notes": ["Electrons at 300 K, from the DFT code's levels in HSE06, without spin–orbit coupling, which isn't set up here for magnets. The sums are on a k-mesh of 136,000 points, which is filled where there are carriers. HSE06's levels were found at 301 distinct points, and give a gap of 0.06 eV.", "Over all their valleys, the conductivity mass is 0.027 mₑ along b, 0.50 along a and 4.46 along c, with a harmonic mean of 0.077. The density-of-states mass is 0.37 mₑ, and so the complexity factor is 10.3, which is that mass over the conductivity mass's harmonic mean in all three directions, both unrounded, to the power 3/2. Among the calculated states within 0.1 eV of the edge, the next band of its spin lies at least 1.80 eV higher at the same wavevector.", "The magnetic cell is twice as large as the crystal's primitive cell. That folds the bands, so the next band can be the same one, brought from another wavevector.", "The least direct gap is only 0.06 eV. Light masses often go nearly as that gap, and then share HSE06's error in it. Their mean at 300 K can be well above the mass at the edge itself.", "Over all their valleys, the conductivity mass is 0.019 mₑ along b, 0.59 along c and 0.72 along a, with a harmonic mean of 0.054. The density-of-states mass is 0.17 mₑ, and so the complexity factor is 5.5, which is that mass over the conductivity mass's harmonic mean in all three directions, both unrounded, to the power 3/2. Among the calculated states within 0.1 eV of the edge, the next band of its spin lies at least 1.79 eV lower at the same wavevector.", "These values aren't quite converged: between two k-meshes the masses differ by up to 5%, and the complexity factors by up to 8%.", "The remaining notes are on the crystal's structure and ground state.", "The crystal's relaxation began in space group R3m with 4 atoms in the primitive cell, and didn't keep that symmetry.", "The ground state's bands, in r²SCAN, touch or overlap only slightly, and that functional can close a real gap."], "on_the_method": {"known_error": "We have no test on magnets or on so narrow a gap, and in our tests on 15 crystals without moments and with gaps over 1 eV, HSE06's electron masses were typically 10% from the measured ones, while holes' are less sure."}}, "run_times": {"this_property": ["HSE06 single point with band energies, 46 runs (8 atoms, 250 k-points, spin-polarised): from 24 s (bands at 9 k-points) to 95 s (bands at 13 k-points) on 16 vCPUs, summing to 35 min.", "PBEsol+U single point, 2 runs (8 atoms, 45 k-points, spin-polarised): 6 s each on 4 vCPUs (AMD EPYC).", "PBEsol+U search for the lowest filling of the orbitals (8 atoms, 45 k-points, spin-polarised, light settings): 7 s on 4 vCPUs (AMD EPYC).", "HSE06 single point with band energies (8 atoms, 250 k-points, bands at 9 k-points, spin-polarised): 4.3 min on 16 vCPUs (AMD EPYC).", "Together these used 10 vCPU-hours."]}}